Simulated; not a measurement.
{"formula": "Ag6(TeO6)(O2)", "space_group": "R-3", "property": "effective masses", "method": {"name": "r²SCAN without spin–orbit coupling or phonons, as the bare bands' conductivity masses, averaged over each edge's carriers at 300 K", "program": "The DFT code and BoltzTraP2 26.3.1", "known_error": "Our tests don't cover masses that fail their checks, or that are from a gap under 0.1 eV."}, "notes": ["The remaining notes are on the crystal's structure and ground state.", "Where the moments lie on non-metals, the gap in r²SCAN can be far narrower than a hybrid functional's.", "r²SCAN can choose the wrong magnetic order, or give one to a crystal that really has none."], "caution": "Some of these results are doubtful; see the notes after them.", "structure": {"cell": {"a": 8.895, "c": 9.121}, "sites": [["Ag", "18f", 0.0387, 0.2549, 0.6941], ["Te", "3a", 0, 0, 0], ["O", "6c", 0, 0, 0.4272], ["O", "18f", 0.0913, 0.2087, 0.1211]], "relaxed_in": "r²SCAN", "starting_structure": "a calculated one from the Alexandria database"}, "values": {"electron_mass_mₑ": null, "hole_mass_mₑ": null}, "ground_state": {"method": "r²SCAN", "program": "dft", "energy_above_hull_meV_per_atom": 42, "magnetic_order": "antiferromagnetic"}, "notes_on_the_results": {"notes": ["Carrier masses, by BoltzTraP2 on the DFT code's bands in r²SCAN without spin–orbit coupling, whose gap is 0.10 eV. They are averaged over the carriers in all of a band edge's valleys at 300 K, with one relaxation time, and over magnetic domains. The figures in these notes are only a guide, and aren't given as values.", "Electrons: 1.52 mₑ in the ab plane and 0.88 along c, with a harmonic mean of 1.23. Their density-of-states mass, with all bands and valleys, is 2.05 mₑ. At the edge's own wavevector, the next band of its spin lies 0.32 eV higher. Among the states within 0.1 eV of the edge, that vertical distance falls to about 0.15 eV.", "Holes: 1.32 mₑ in the ab plane and 1.10 along c, with a harmonic mean of 1.24. Their density-of-states mass, with all bands and valleys, is 1.88 mₑ. At the edge's own wavevector, the next band of its spin lies 0.31 eV lower. Among the states within 0.1 eV of the edge, that vertical distance falls to about 0.17 eV.", "The magnetic cell is twice as large as the crystal's primitive cell. That folds the bands, so the next band can be the same one, brought from another wavevector.", "With a gap under 0.1 eV the masses are unsure, since a slight error in the levels could close it, or change a light mass greatly.", "The remaining notes are on the crystal's structure and ground state.", "The ground state's band edges weren't searched for again with spin–orbit coupling, so its gap with that may be too wide."]}, "run_times": {"this_property": ["r²SCAN single point with band energies, 9 runs (30 atoms, 400 k-points, spin-polarised): from 2.5 min (bands at 134 k-points) to 3.8 min (bands at 160 k-points) on 16 vCPUs (AMD EPYC), summing to 27 min.", "BoltzTraP2, band interpolation and Boltzmann transport (30 atoms, 16 bands, 599 irreducible k-points): 14 s on 4 vCPUs (AMD EPYC).", "Together these used 7.3 vCPU-hours."]}}